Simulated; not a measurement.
{"formula": "Rh14CuZn", "space_group": "P4/mmm", "property": "relaxed structure and formation energy", "method": {"name": "r²SCAN", "program": "dft", "known_error": "On alloys and other crystals with few anions or none in our tests, it missed measured formation enthalpies by 0.05 eV per atom and volumes by 1.5% on average. Its competing phases and elements may have used any of our builds. Put on one zero, their energies agreed within 0.13 meV per atom in nine of ten, but about one magnetic run in fifty ended in another state."}, "notes": ["A learned potential took the relaxation's first steps, and DFT finished it. No distortion of lower symmetry was looked for, except any that an order of spins or orbitals brings, so the crystal may be unstable against one.", "The hull is built from a list of measured and predicted phases of these elements, in the same method. Most of those were relaxed by a learned potential and then loosely by DFT, which in a few left the potential's cell as it was.", "In our tests the cohesive energies of 22 transition metals missed by 0.4 eV per atom on average, and a compound carries its elements' errors in proportion.", "The states at the Fermi level are averaged over about 0.1 eV.", "A label such as Rh1 counts that element's sites, in the structure's order.", "The formation energy is relative to fcc Rh, fcc Cu and hcp Zn.", "Our list of phases has no other structure of this formula, so none was compared."], "structure": {"cell": {"a": 5.362, "c": 7.572}, "sites": [["Rh", "1a", 0, 0, 0], ["Rh", "1c", 0.5, 0.5, 0], ["Rh", "2e", 0, 0.5, 0.5], ["Rh", "2f", 0, 0.5, 0], ["Rh", "8r", 0.2494, 0.2494, 0.2487], ["Cu", "1b", 0, 0, 0.5], ["Zn", "1d", 0.5, 0.5, 0.5]], "relaxed_in": "r²SCAN", "before_relaxation": {"source": "a calculated one from the Alexandria database", "space_group": "P4/mmm", "cell": {"a": 5.428, "c": 7.682}, "sites": [["Rh", "1a", 0, 0, 0], ["Rh", "1c", 0.5, 0.5, 0], ["Rh", "2e", 0, 0.5, 0.5], ["Rh", "2f", 0, 0.5, 0], ["Rh", "8r", 0.2495, 0.2495, 0.2483], ["Cu", "1b", 0, 0, 0.5], ["Zn", "1d", 0.5, 0.5, 0.5]]}}, "values": {"formation_energy_eV_per_atom": -0.017, "energy_above_hull_meV_per_atom": 37, "cohesive_energy_eV_per_atom": 5.11, "band_gap_eV": 0.0, "states_at_fermi_level_per_eV_per_atom": 1.38, "unenhanced_sommerfeld_coefficient_mJ_per_K2_per_mol_of_atoms": 3.26, "density_g_per_cm3": 11.97, "volume_Å3_per_atom": 13.61, "magnetic_order": "none", "dimensions_of_bonding": 3, "is_polar": false, "nearest_neighbours_Å": {"Rh–Rh": 2.67, "Rh–Cu": 2.68, "Rh–Zn": 2.68}, "neighbours": {"Rh1, Rh2 and Rh4": "12 Rh at 2.67 to 2.68 Å [cuboctahedron]", "Rh3": "2 Cu at 2.68 Å, 2 Zn at 2.68 Å and 8 Rh at 2.69 Å [cuboctahedron]", "Rh5": "10 Rh (3 at 2.67, 3 at 2.68 and 4 at 2.69 Å), 1 Cu at 2.68 Å and 1 Zn at 2.69 Å [cuboctahedron]", "Cu": "12 Rh at 2.68 Å [cuboctahedron]", "Zn": "12 Rh (4 at 2.68 and 8 at 2.69 Å) [cuboctahedron]"}, "shortest_distances_of_other_pairs_Å": {"Cu–Zn": 3.79}, "lowest_mixture_of_other_formulas": [{"formula": "Rh", "share_of_atoms": 0.812}, {"formula": "RhZn", "space_group": "Pm-3m", "share_of_atoms": 0.125, "formation_energy_eV_per_atom": -0.436, "structure_is_from": "the Materials Project"}, {"formula": "Cu", "share_of_atoms": 0.062}], "energy_above_that_mixture_meV_per_atom": 37}, "notes_on_the_results": {"notes": ["No lower state came from starting with parallel or opposed spins. The relaxation ended with a net 0.33 μB in its cell of 16 atoms, which counts as only a trace, so the final run had no spin."]}, "run_times": {"relaxation_and_ground_state": ["The learned potential PET-MAD, first guess at the structure, which DFT may not use (16 atoms): 15 s on 4 vCPUs (AMD EPYC).", "r²SCAN single point, 21 runs (16 atoms): from 22 s (150 k-points, light settings) to 2.1 min (150 k-points, spin-polarised, light settings) on 4 vCPUs (Intel Xeon), summing to 22 min.", "r²SCAN single point, 2 runs (16 atoms): 13 s (972 k-points) and 17 s (150 k-points, spin-polarised, light settings) on 16 vCPUs.", "r²SCAN relaxation, 3 runs (16 atoms, 4 steps): from 23 s (972 k-points) to 38 s (245 k-points, spin-polarised) on 16 vCPUs (Intel Xeon), summing to 95 s.", "r²SCAN single point with band energies (16 atoms, 216 k-points, bands at 100 k-points): 11 s on 16 vCPUs (AMD EPYC).", "Together these used 2.1 vCPU-hours."]}}